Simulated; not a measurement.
{"formula": "LiSrP", "space_group": "P6_3/mmc", "property": "spin–orbit splittings at the band edges", "method": {"name": "r²SCAN with spin–orbit coupling", "program": "dft", "known_error": "In our tests on 11 semiconductors with no atom heavier than tellurium, r²SCAN's split-off energies were typically 5% under the measured ones (in Carrier and Wei, arXiv:cond-mat/0403409), while its gaps are usually too narrow, and its spin splittings have had only one test against measurement (Sakano et al., arXiv:1205.3005)."}, "notes": ["The bands, and so the gap, were made self-consistent with spin–orbit coupling, with no atom moved.", "The crystal has an inversion, which with time reversal keeps every level twofold, so no band's spins are split.", "The remaining notes are on the crystal's structure and ground state.", "The gap in r²SCAN is typically 20 to 30% too narrow, by our tests."], "structure": {"cell": {"a": 4.373, "c": 8.047}, "sites": [["Li", "2c", "1/3", "2/3", 0.25], ["Sr", "2a", 0, 0, 0], ["P", "2d", "1/3", "2/3", 0.75]], "relaxed_in": "r²SCAN", "starting_structure": "a calculated one from the Materials Project"}, "values": {"r²SCAN_gap_without_the_coupling_eV": 1.74, "r²SCAN_gap_with_the_coupling_eV": 1.73, "valence_top_at": "Γ", "conduction_bottom_at": "M", "valence_split_off_energy_eV": 0.066, "valence_spin_splitting_meV": 0, "valence_spin_splitting_coefficient_α_eV_Å": 0, "conduction_spin_splitting_meV": 0, "conduction_spin_splitting_coefficient_α_eV_Å": 0}, "ground_state": {"method": "r²SCAN", "program": "dft", "energy_above_hull_meV_per_atom": 0, "magnetic_order": "none"}, "notes_on_the_results": {"notes": ["Without the coupling, the valence edge at Γ has three levels within 24 meV. With it, the second pair of levels there lies 9.3 meV lower than the first, and the third 74 meV lower. That fits one threefold level which the crystal field has split, with a split-off energy of 66 meV, though the levels' orbitals weren't examined.", "Without the coupling, the conduction edge isn't a threefold level that lies clear of the other bands, so it gets no split-off energy."]}, "run_times": {"this_property": ["r²SCAN+SOC single point with band energies (6 atoms, 81 k-points, with a search for the band edges over many further k-points): 8 s on 16 vCPUs (AMD EPYC)."]}}